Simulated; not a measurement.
{"formula": "NdS2", "space_group": "P4/nmm", "property": "electric field gradients and quadrupole couplings", "method": {"name": "r²SCAN", "program": "our DFT code", "known_error": "In our tests on 74 crystals, 83 quadrupole couplings of various elements lay typically 10% from the measured ones, and within 25% four times in five, though small ones can be far off."}, "notes": ["The gradients are for atoms at rest. Vzz is the tensor's principal value of largest size. A coupling is the size of eQVzz/h, for the isotope's tabulated quadrupole moment Q (Stone, IAEA, INDC(NDS)-0833, 2021). A site's number counts its element's sites in the structure's order.", "In our tests on five metals of lanthanides with 4f in the core, each relaxed in both codes, our DFT code's and VASP's gradients at atoms other than the lanthanide and Pt differed by up to a quarter, and small ones and their asymmetries by more.", "Any hyperfine field from the 4f moments of Nd is left out.", "The remaining notes are on the crystal's structure and ground state.", "A real form can lie above another if it is made at high pressure or temperature. DFT can also misrank two forms, as r²SCAN puts rutile above anatase, and hcp Co above bcc.", "Nd is calculated as trivalent, with its 4f electrons held in the core, so their moment and levels are left out. Its PAW file is pslibrary's, regenerated with an added f projector that was set by agreement with VASP."], "caution": "The crystal's structure or ground state is in some doubt; see the notes after the results.", "values": {"sites": {"Nd": {"Vzz_1e21_V_per_m2": null}, "S1": {"Vzz_1e21_V_per_m2": -11.9, "asymmetry": 0.0, "Vzz_axis": "along c", "isotope": "33S", "quadrupole_coupling_size_MHz": 19.9, "highest_NQR_line_MHz": 9.96}, "S2": {"Vzz_1e21_V_per_m2": -3.28, "asymmetry": 0.0, "Vzz_axis": "along c (towards a neighbouring Nd)", "isotope": "33S", "quadrupole_coupling_size_MHz": 5.51, "highest_NQR_line_MHz": 2.76}}}, "structure": {"origin_choice": 2, "cell": {"a": 3.981, "c": 8.199}, "sites": [["Nd", "2c", 0.25, 0.25, 0.2739], ["S", "2a", 0.75, 0.25, 0], ["S", "2c", 0.25, 0.25, 0.6334]], "relaxed_in": "r²SCAN", "starting_structure": "a calculated one from the Materials Project"}, "ground_state": {"method": "r²SCAN", "program": "our DFT code", "energy_above_hull_meV_per_atom": 94, "magnetic_order_without_4f_moments": "none"}, "notes_on_the_results": {"notes": ["In 10²¹ V/m², Vzz comes out as −1.5 (asymmetry 0.00) at Nd. That isn't given as a value, since the 4f electrons are frozen as a round shell, which leaves out their own gradient.", "By Löwdin's projections, S1's p orbital along the axis of Vzz holds 1.63 electrons, and the two across it 1.37 each on average; S2's p orbital along the axis of Vzz holds 1.65 electrons, and the two across it 1.57 each on average. These counts move charge from anions to cations, so they compare only between sites with like neighbours, and to about 0.03 electron. In our tests such counts followed large changes of a gradient, but not always those of about 10%.", "The remaining notes are on the crystal's structure and ground state.", "The crystal lies 94 meV per atom above another structure of this formula, one from the Materials Project in space group P2_1/c."]}, "run_times": {"this_property": ["Our DFT code, r²SCAN single point with electric field gradients (6 atoms, 3,072 k-points): 9 s on 16 vCPUs (AMD EPYC).", "Our DFT code, r²SCAN single point with electric field gradients (6 atoms, 1,440 k-points): 10 s on 4 vCPUs (AMD EPYC).", "Our DFT code, r²SCAN single point (6 atoms, 648 k-points): 9 s on 4 vCPUs (AMD EPYC).", "Together these used 3.7 vCPU-minutes."]}}